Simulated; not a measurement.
{"formula": "La4MnSe7", "space_group": "Cm", "property": "refractive index and optical absorption", "method": {"name": "r²SCAN+rVV10 by independent particles, moved to HSE06's gap, without excitons, local fields, phonons or spin–orbit coupling", "program": "dft", "known_error": "We have no test on magnets, and in our tests on 54 other crystals with direct gaps over 1.2 eV, it missed the refractive index measured below the gap by 3% on average."}, "notes": ["In a magnet one shift for all transitions is crude, and those within an ion's own shell, which colour many such crystals, are missing. r²SCAN+rVV10 misplaces the f levels of La, so the transitions from or to them are unreliable.", "The onsets share the error of HSE06's gap. In our tests on eight chalcogenides of divalent manganese, HSE06 missed the measured gap by 0.3 eV on average, and was about 1 eV too narrow in the one oxide.", "The remaining notes are on the crystal's structure and ground state.", "Without a U, the gap in r²SCAN+rVV10 of a compound with moments on an open d shell can be several times too narrow.", "r²SCAN+rVV10 can choose the wrong magnetic order, or give one to a crystal that really has none."], "caution": "Some of these results are doubtful; see the notes after them.", "structure": {"cell": {"a": 13.618, "b": 4.175, "c": 12.253, "beta": 105.72}, "sites": [["La", "2a", 0, 0, 0], ["La", "2a", 0.1083, 0, 0.4507], ["La", "2a", 0.3104, 0, 0.2194], ["La", "2a", 0.6934, 0, 0.8046], ["Mn", "2a", 0.8775, 0, 0.5823], ["Se", "2a", 0.0307, 0, 0.7725], ["Se", "2a", 0.2762, 0, 0.6614], ["Se", "2a", 0.3365, 0, 0.962], ["Se", "2a", 0.4762, 0, 0.5039], ["Se", "2a", 0.6614, 0, 0.0636], ["Se", "2a", 0.7394, 0, 0.3757], ["Se", "2a", 0.9646, 0, 0.2251]], "relaxed_in": "r²SCAN+rVV10", "starting_structure": "a guess, made by putting other elements into another crystal's structure, and relaxing or resizing it with learned potentials"}, "values": {"refractive_index_at_long_wavelengths": 2.66, "electronic_permittivity": 7.09, "refractive_index_at_589_nm": 2.92, "refractive_index_at_589_nm_by_polarisation": {"nearly perpendicular to the ab plane": 2.87, "at 7° from a": 2.93, "at 4° from b": 2.97}, "birefringence_at_long_wavelengths": 0.065, "birefringence_at_589_nm": 0.097, "abbe_number": null, "onset_of_direct_absorption_at_1_per_μm_eV": 2.21, "onset_above_band_gap_eV": 0.74, "onset_of_direct_absorption_at_10_per_μm_eV": 3.16, "direct_absorption_at_589_nm_per_μm": 0.79, "efficiency_of_an_ideal_solar_cell_0.5_μm_thick_by_direct_absorption_percent": 13.3}, "ground_state": {"method": "r²SCAN+rVV10", "program": "dft", "energy_above_hull_meV_per_atom": 69, "magnetic_order": "antiferromagnetic"}, "notes_on_the_results": {"notes": ["Every transition is moved up by 0.57 eV, which makes the least direct gap 1.79 eV, as in HSE06. The band gap in HSE06 is 1.47 eV, and without phonons nothing is absorbed between the two.", "The transition across r²SCAN+rVV10's least direct gap is weak: its Kane energy 2|p|²/m is 0.04 eV, as a mean over polarisations. The first transition at that point whose mean Kane energy is 1 eV or more lies 1.49 eV higher.", "Direct absorption that is under 1 per μm, but can still matter in a thick piece, begins at the least direct gap of 1.79 eV.", "Some polarisation reaches 1 per μm at 2.00 eV, and at 2.46 eV all of them do, a spread of 0.47 eV. The first polarisation lies at 42° from a and the last at 14° from c, 70° apart. In between, the strongest absorption falls back to 1.9 per μm, at 2.37 eV.", "Up to 9 eV, the mean ε₂, smoothed by 0.1 eV, has a peak of 10 at 5.3 eV.", "Light of 589 nm lies above the direct gap, so the index there is the real part of a complex one, which we haven't tested and which can change fast with the wavelength. The mean index rises by 0.2292 from 656 to 486 nm, for an Abbe number of 8.4, which doesn't count, since the crystal absorbs at or near those wavelengths.", "Sunlight (AM1.5G) offers 30.0 mA/cm² above the band gap of 1.47 eV, of which a film 500 nm thick on a mirror, with no reflection at its front, absorbs 12.6 by direct transitions. With only the radiative loss of a perfect absorber with that gap, a film's efficiency would be 13.3%. With so indirect a gap a real film also absorbs with a phonon's help, as silicon does, and could be far more efficient."]}, "run_times": {"this_property": ["HSE06 single point with band energies (24 atoms, 12 k-points, bands at 7 k-points, spin-polarised): 2.2 min on 32 vCPUs (AMD EPYC).", "PBEsol+U single point (24 atoms, 4 k-points, spin-polarised): 16 s on 4 vCPUs (AMD EPYC).", "HSE06 single point (24 atoms, 12 k-points, spin-polarised): 49 s on 32 vCPUs (AMD EPYC).", "r²SCAN+rVV10 single point with independent-particle optics (24 atoms, 72 k-points, 396 bands, k·p interpolation between the k-points, spin-polarised): 9.0 min on 16 vCPUs (AMD EPYC).", "r²SCAN+rVV10 single point with independent-particle optics (24 atoms, 72 k-points, 1 k-point for the optics, 143 empty bands, spin-polarised): 3.6 min on 16 vCPUs (AMD EPYC).", "Together these used 5.0 vCPU-hours."]}}